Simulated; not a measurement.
{"formula": "CaGa2O4", "space_group": "Ama2", "property": "Seebeck coefficient against doping and temperature", "of": {"carriers": "holes"}, "method": {"name": "Boltzmann equation at a constant relaxation time, on r²SCAN's bands with spin–orbit coupling", "program": "The DFT code and BoltzTraP2 26.3.1", "known_error": "In our only tests with gaps over 1 eV in r²SCAN, on three oxides and TiCoSb, whose gaps reach 2.2 eV, it fell short of all 14 measured coefficients, typically by a third. Our checks add no k-points between the lines that a note describes, so a value can occasionally be off by several times what they show, above all where many bands cross near an edge, as in a supercell."}, "notes": ["Each mass is that of one parabolic band with as many holes and the same conductivity or Seebeck coefficient.", "The values without an axis are for grains of all orientations side by side.", "While one sign of carrier conducts, the coefficient depends on how the relaxation time changes with energy, and not on its length. The second set of values has scattering in proportion to the density of states, which in doped crystals missed measurements by more, nearly always falling short, and sometimes had the wrong sign.", "The highest power factor is sought among the dopings of 10¹⁷ to 10²¹ per cm³ that give the coefficient the carriers' own sign, and leave the Fermi level within 0.5 eV of the gap.", "Doping only moves the Fermi level in the static crystal's bands, which is crude at 10²¹ per cm³. Phonon drag and polarons are left out, and whether the crystal can be so doped or so heated isn't calculated.", "The remaining notes are on the crystal's structure and ground state.", "The gap in r²SCAN is typically 20 to 30% too narrow, by our tests."], "structure": {"cell": {"a": 8.401, "b": 8.631, "c": 5.279}, "sites": [["Ca", "4b", 0.25, 0.0184, 0], ["Ga", "8c", 0.0525, 0.1807, 0.4501], ["O", "4a", 0, 0, 0.2836], ["O", "4b", 0.25, 0.2362, 0.323], ["O", "8c", 0.0662, 0.1675, 0.7941]], "relaxed_in": "r²SCAN", "starting_structure": "a calculated one from the Open Quantum Materials Database"}, "values": {"net_doping_per_cm3": [1e+18, 1e+19, 1e+20, 1e+21], "seebeck_coefficient_microvolt_per_K": {"300 K": [557, 360, 176, 53], "600 K": [656, 459, 266, 105], "900 K": [723, 525, 329, 153]}, "seebeck_coefficient_with_scattering_by_density_of_states_microvolt_per_K": {"300 K": [502, 305, 124, 6], "600 K": [591, 393, 200, 34], "900 K": [651, 453, 257, 75]}, "seebeck_coefficient_by_axis_microvolt_per_K": {"a": {"300 K": [553, 356, 172, 49], "600 K": [650, 452, 259, 98], "900 K": [714, 516, 320, 143]}, "b": {"300 K": [562, 365, 180, 56], "600 K": [663, 465, 272, 113], "900 K": [733, 534, 339, 164]}, "c": {"300 K": [562, 365, 181, 57], "600 K": [661, 463, 270, 104], "900 K": [724, 526, 330, 150]}}, "conductivity_over_relaxation_time_1e18_per_ohm_m_s": {"300 K": [0.018, 0.18, 1.7, 12], "600 K": [0.014, 0.14, 1.4, 9.9], "900 K": [0.0098, 0.098, 0.95, 7.4]}, "conductivity_over_relaxation_time_by_axis_1e18_per_ohm_m_s": {"a": {"300 K": [0.028, 0.28, 2.6, 17], "600 K": [0.021, 0.21, 2.0, 14], "900 K": [0.014, 0.14, 1.3, 10]}, "b": {"300 K": [0.021, 0.21, 2.0, 15], "600 K": [0.017, 0.17, 1.6, 12], "900 K": [0.012, 0.12, 1.2, 9.6]}, "c": {"300 K": [0.0059, 0.058, 0.56, 4.3], "600 K": [0.0047, 0.047, 0.46, 3.4], "900 K": [0.0033, 0.033, 0.32, 2.5]}}, "fermi_level_below_the_valence_band_top_eV": {"300 K": [-0.1, -0.04, 0.03, 0.17], "600 K": [-0.27, -0.15, -0.03, 0.14], "900 K": [-0.48, -0.3, -0.12, 0.09]}, "conductivity_mass_in_electron_masses": {"300 K": [1.5, 1.5, 1.6, 2.3], "600 K": [2.0, 2.0, 2.1, 2.9], "900 K": [2.9, 2.9, 3.0, 3.8]}, "seebeck_mass_in_electron_masses": {"300 K": [1.6, 1.6, 1.7, 1.8], "600 K": [1.8, 1.8, 1.8, 1.9], "900 K": [2.0, 2.0, 2.0, 2.1]}, "highest_power_factor_over_relaxation_time_1e10_W_per_m_K2_s": {"300 K": 5.5, "600 K": 13, "900 K": 18}, "doping_at_that_power_factor_per_cm3": {"300 K": 2e+20, "600 K": 4e+20, "900 K": 7e+20}, "seebeck_coefficient_at_that_power_factor_microvolt_per_K": {"300 K": 144, "600 K": 159, "900 K": 174}, "gap_of_these_bands_eV": 3.26}, "ground_state": {"method": "r²SCAN", "program": "dft", "energy_above_hull_meV_per_atom": 53, "magnetic_order": "none"}, "notes_on_the_results": {"notes": ["The bands have a gap of 3.26 eV, against a gap of 3.25 eV without spin–orbit coupling.", "Within 0.3 eV of their top, the valence bands have maxima at Γ (one valley).", "The sums count the calculated bands' states within 1.2 eV of the band edges, with BoltzTraP2's limit on the Fermi function's argument (fd._FD_XMAX) set to 60. For the second set, our script finds the mean squared velocity at each energy in bins of 0.005 meV, on up to eight randomly shifted k-meshes.", "BoltzTraP2 interpolated the bands from 330 k-points that symmetry leaves distinct, and misses further points near the edges by about 1 meV. The crystal's lattice planes lie up to 8.4 Å apart, so each k-point near a band edge was put on a line of 12 across the zone, at right angles to those planes. As a check, the sums were repeated with lines of half as many, and with a Fourier series that is smoother from one line to the next, each time with other random shifts. That changes the given tables of Seebeck coefficients and conductivities by 2% or less, with a coefficient's size taken as at least 86 μV/K and at most 500.", "The remaining notes are on the crystal's structure and ground state.", "The crystal lies 53 meV per atom above another structure of this formula, a measured one (COD 2002270) in space group Pna2_1."]}, "run_times": {"this_property": ["r²SCAN+SOC single point with band energies, 3 runs (14 atoms, 48 k-points): from 17 s (bands at 29 k-points) to 52 s (bands at 58 k-points) on 16 vCPUs (Intel Xeon), summing to 95 s.", "r²SCAN+SOC single point with band energies (14 atoms, 48 k-points, bands at 233 k-points): 3.1 min on 16 vCPUs (Intel Xeon).", "BoltzTraP2, band interpolation and Boltzmann transport, 3 runs (14 atoms, 20 bands): from 27 s to 33 s (both of those: 330 irreducible k-points) on 4 vCPUs (AMD EPYC), summing to 87 s.", "BoltzTraP2, band interpolation and search for valleys (14 atoms, 20 bands, 103 irreducible k-points): 3 s on 4 vCPUs (AMD EPYC).", "Together these used 81 vCPU-minutes."]}}